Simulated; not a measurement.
{"series": "InSe in rhombohedral (ABC) stacking", "what_changes": "the number of layers", "about": "These values are gathered from the members' own records, and the series may have further members that aren't given here. A pair of members is compared in the methods that have both. The methods disagree on it if two put it in opposite orders, each by more than any stated margin, and it's otherwise too close to tell if one is within that margin. Signs are counted likewise. A percentage is null where the mean size is within the margin. Agreement between methods doesn't show that they're right.", "quantities": [{"quantity": "the potential's step, in mV", "methods_and_checks": ["Plane-wave PAW DFT in VASP, for free-standing layers with static nuclei, each in its method's own structure. Any values in HSE06 or the RPA are instead single points on the r²SCAN+rVV10 structures. Each layer's type of structure is assumed, and it may never have been made in that form. A stacking's letters are its planes' sites from the bottom, with capitals for the anions and a space between layers. A step is the electrostatic potential in the vacuum above less that below. r²SCAN+rVV10's steps are 10% off measured ones in bilayers and 20% in thicker stacks, for BN and dichalcogenides. It puts MoS₂'s above those of WS₂, MoSe₂ and WSe₂, where the one study of all four puts it lowest. Binding energies and gaps weren't checked against measurements. "], "members": [{"member": "3 layers, as AbbA BccB CaaC", "note": "Its own record lists a doubt.", "r²SCAN+rVV10": -1.3, "LDA": -25.0}, {"member": "4 layers, as AbbA BccB CaaC AbbA", "note": "Its own record lists a doubt.", "r²SCAN+rVV10": -1.8, "LDA": -33.9}, {"member": "5 layers, as AbbA BccB CaaC AbbA BccB", "note": "Its own record lists a doubt.", "r²SCAN+rVV10": -1.9, "LDA": -41.3}, {"member": "6 layers, as AbbA BccB CaaC AbbA BccB CaaC", "note": "Its own record lists a doubt.", "r²SCAN+rVV10": -1.5, "LDA": -48.0}], "agreement": {"margin": 2.0, "all methods": {"on_each_member's_sign": {"agree": 0, "disagree": 0}, "on_each_pair's_order": {"agree": 0, "disagree": 0}}, "LDA against r²SCAN+rVV10": {"on_each_member's_sign": {"agree": 0, "disagree": 0}, "on_each_pair's_order": {"agree": 0, "disagree": 0}, "mean_difference": -35.4, "mean_absolute_difference_as_percent_of_the_mean_size": null, "mean_absolute_difference_in_changes_between_members_as_percent_of_their_mean_size": null}}}, {"quantity": "the binding energy per interface, in meV/Å²"}, {"quantity": "the gap, in eV", "methods_and_checks": ["Plane-wave PAW DFT in VASP, for free-standing layers with static nuclei, each in its method's own structure. Any values in HSE06 or the RPA are instead single points on the r²SCAN+rVV10 structures. Each layer's type of structure is assumed, and it may never have been made in that form. A stacking's letters are its planes' sites from the bottom, with capitals for the anions and a space between layers. A step is the electrostatic potential in the vacuum above less that below. r²SCAN+rVV10's steps are 10% off measured ones in bilayers and 20% in thicker stacks, for BN and dichalcogenides. It puts MoS₂'s above those of WS₂, MoSe₂ and WSe₂, where the one study of all four puts it lowest. Binding energies and gaps weren't checked against measurements. "], "members": [{"member": "3 layers, as AbbA BccB CaaC", "note": "Its own record lists a doubt.", "r²SCAN+rVV10": 1.297, "LDA": 0.808, "HSE06": 1.633}, {"member": "4 layers, as AbbA BccB CaaC AbbA", "note": "Its own record lists a doubt.", "r²SCAN+rVV10": 1.172, "LDA": 0.671, "HSE06": 1.505}, {"member": "5 layers, as AbbA BccB CaaC AbbA BccB", "note": "Its own record lists a doubt.", "r²SCAN+rVV10": 1.095, "LDA": 0.592, "HSE06": 1.425}, {"member": "6 layers, as AbbA BccB CaaC AbbA BccB CaaC", "note": "Its own record lists a doubt.", "r²SCAN+rVV10": 1.048, "LDA": 0.538, "HSE06": 1.378}], "agreement": {"margin": 0.01, "all methods": {"on_each_member's_sign": {"disagree": 0}, "on_each_pair's_order": {"disagree": 0}}, "LDA against r²SCAN+rVV10": {"on_each_member's_sign": {"disagree": 0}, "on_each_pair's_order": {"disagree": 0}, "mean_difference": -0.501, "mean_absolute_difference_as_percent_of_the_mean_size": 43.4, "mean_absolute_difference_in_changes_between_members_as_percent_of_their_mean_size": 7.9}, "HSE06 against r²SCAN+rVV10": {"on_each_member's_sign": {"disagree": 0}, "on_each_pair's_order": {"disagree": 0}, "mean_difference": 0.332, "mean_absolute_difference_as_percent_of_the_mean_size": 28.8, "mean_absolute_difference_in_changes_between_members_as_percent_of_their_mean_size": 2.5}}}]}